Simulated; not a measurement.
{"formula": "Zr5PdSb3", "space_group": "P6_3/mcm", "property": "relaxed structure and formation energy", "method": {"name": "r²SCAN", "program": "dft", "known_error": "On compounds other than oxides and halides in our tests, it missed measured formation enthalpies by 0.06 eV per atom and volumes by 1.6% on average. Its competing phases and elements may have used any of our builds. Put on one zero, their energies agreed within 0.13 meV per atom in nine of ten, but about one magnetic run in fifty ended in another state."}, "notes": ["A learned potential took the relaxation's first steps, and DFT finished it. No distortion of lower symmetry was looked for, except any that an order of spins or orbitals brings, so the crystal may be unstable against one.", "The values with spin–orbit coupling rest on a further run, with no atom moved. All the others leave it out.", "The hull is built from a list of measured and predicted phases of these elements, in the same method. Most of those were relaxed by a learned potential and then loosely by DFT, which in a few left the potential's cell as it was.", "In our tests the cohesive energies of 22 transition metals missed by 0.4 eV per atom on average, and a compound carries its elements' errors in proportion.", "The states at the Fermi level are averaged over about 0.1 eV.", "A label such as Zr1 counts that element's sites, in the structure's order.", "The formation energy is relative to ω-Zr (lower in r²SCAN than its usual form), fcc Pd (ferromagnetic in r²SCAN, unlike the real metal; the moments lower that metal by about 10 meV per Pd atom) and rhombohedral Sb.", "Our list of phases has no other structure of this formula, so none was compared."], "structure": {"cell": {"a": 8.698, "c": 5.822}, "sites": [["Zr", "4d", "1/3", "2/3", 0], ["Zr", "6g", 0.2713, 0, 0.25], ["Pd", "2b", 0, 0, 0], ["Sb", "6g", 0.6166, 0, 0.25]], "relaxed_in": "r²SCAN", "before_relaxation": {"source": "a calculated one from the Open Quantum Materials Database", "space_group": "P6_3/mcm", "cell": {"a": 8.72, "c": 5.845}, "sites": [["Zr", "4d", "1/3", "2/3", 0], ["Zr", "6g", 0.2726, 0, 0.25], ["Pd", "2b", 0, 0, 0], ["Sb", "6g", 0.6167, 0, 0.25]]}}, "values": {"formation_energy_eV_per_atom": -0.833, "energy_above_hull_meV_per_atom": 0, "cohesive_energy_eV_per_atom": 5.3, "band_gap_eV": 0.0, "states_at_fermi_level_per_eV_per_atom": 0.6, "unenhanced_sommerfeld_coefficient_mJ_per_K2_per_mol_of_atoms": 1.42, "density_g_per_cm3": 8.08, "volume_Å3_per_atom": 21.19, "magnetic_order": "none", "formation_energy_with_spin_orbit_eV_per_atom": -0.832, "band_gap_with_spin_orbit_eV": 0.0, "states_at_fermi_level_with_spin_orbit_per_eV_per_atom": 0.61, "dimensions_of_bonding": 3, "is_polar": false, "nearest_neighbours_Å": {"Zr–Pd": 2.77, "Zr–Zr": 2.91, "Zr–Sb": 2.97}, "neighbours": {"Zr1": "8 Zr (2 at 2.91 and 6 at 3.52 Å) and 6 Sb at 3.07 Å", "Zr2": "2 Pd at 2.77 Å, 5 Sb (2 at 2.97, 1 at 3.00 and 2 at 3.07 Å) and 8 Zr (4 at 3.52 and 4 at 3.75 Å)", "Pd": "6 Zr at 2.77 Å and 2 Pd at 2.91 Å", "Sb": "9 Zr (2 at 2.97, 1 at 3.00 and 6 at 3.07 Å)"}, "shortest_distances_of_other_pairs_Å": {"Sb–Sb": 3.55, "Pd–Sb": 3.64}, "lowest_mixture_of_other_formulas": [{"formula": "Zr10Sb7", "space_group": "P-31m", "share_of_atoms": 0.803, "formation_energy_eV_per_atom": -0.831, "structure_is_from": "our own calculations"}, {"formula": "Zr7Pd10", "space_group": "Cmce", "share_of_atoms": 0.189, "formation_energy_eV_per_atom": -0.75, "structure_is_by_analogy": true}, {"formula": "Zr2Sb", "space_group": "I4/mmm", "share_of_atoms": 0.008, "formation_energy_eV_per_atom": -0.745, "structure_is_from": "the Materials Project"}], "energy_above_that_mixture_meV_per_atom": -18}, "notes_on_the_results": {"notes": ["The relaxed crystal is itself among the listed phases, one built by analogy with a form of Zr₅NiSb₃.", "No lower state came from starting with parallel or opposed spins."]}, "run_times": {"relaxation_and_ground_state": ["The learned potential PET-MAD, first guess at the structure, which DFT may not use (18 atoms): 10 s on 4 vCPUs (AMD EPYC).", "r²SCAN single point, 6 runs (18 atoms): from 15 s (96 k-points, light settings) to 36 s (96 k-points, spin-polarised, light settings) on 4 vCPUs (AMD EPYC), summing to 3.0 min.", "r²SCAN single point, 5 runs (18 atoms): from 10 s (324 k-points) to 25 s (96 k-points, spin-polarised, light settings) on 16 vCPUs (AMD EPYC), summing to 87 s.", "r²SCAN relaxation (18 atoms, 175 k-points, 5 steps): 10 s on 16 vCPUs (AMD EPYC).", "r²SCAN single point with band energies (18 atoms, 175 k-points, bands at 78 k-points): 15 s on 16 vCPUs (AMD EPYC).", "r²SCAN single point with density of states (18 atoms, 80 k-points, 640-point k-mesh for the density of states): 11 s on 16 vCPUs (AMD EPYC).", "r²SCAN+SOC single point with density of states (18 atoms, 80 k-points, 640-point k-mesh for the density of states): 41 s on 16 vCPUs (Intel Xeon).", "Together these used 57 vCPU-minutes."]}}